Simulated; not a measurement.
{"material": "amorphous SiO₂/largely crystalline HfO₂ with an oxide layer of 50% Hg and 50% Yb", "family": "dipole layers between amorphous silica and largely crystalline hafnia", "design": {"dopant": "Yb", "codopant": "Hg", "share": 50}, "added_cations_1e14_per_cm2": {"Hg": 3.63, "Yb": 3.63}, "method": "Learned potentials made this structure. NEP89 quenched the two films, and PET-MAD relaxed them, and then, with every mass set to 25 u, melted the middle of the stack at 5000 K, held it at 3200 K for 4.5 ps, cooled it to 1400 K in 9 ps and then to 100 K, and relaxed it. r²SCAN in VASP at 420 eV (PAW, Γ point, dipole correction) then relaxed it for up to 12 steps, towards 0.12 eV/Å. Atoms tagged 0 stayed where the potentials put them, and those tagged 2 moved as one body. A threshold shift is the vacuum step of a blank, which is the same stack with a layer of HfO₂, less this stack's. The learned potential is poor for open 4f shells, so it melted Lu in place of Yb, and only the DFT relaxation tells the two apart. There Yb is trivalent, with its 4f electrons held in the core, so their levels are left out of the gap. Our DFT code has no PAW file of Eu, Gd or Yb with 4f in the core, so VASP calculated these cells. The undoped ones are our DFT code's.", "check_against_measurements": "This method missed its check: for six elements, differences between mean shifts were 0.32 V off, where 0.25 was allowed and predicting no change gives 0.44. That supports a large change's direction, and not its size. The other quantities are unchecked. No measured shift was compared for Hg. No measured shift was compared for Yb.", "limits": "There is no silicon channel, gate metal or fixed charge, and the layer was put at the interface by hand. The potentials have no explicit long-range electrostatics. PET-MAD's energies favour large dipoles more than r²SCAN's do, so it probably exaggerates differences between layers. The slab's free faces can set its gap. The melt's height is fixed by an assumed volume for each oxide, which the added thickness mostly repeats.", "note": "This is one small glass. Its step scatters from glass to glass by 0.6 to 1.2 V, depending on the layer, so only the mean of many is a prediction. A state's shares are of its weight inside VASP's PAW spheres, and another division would give other shares.", "zero_of_the_shifts": "The blank only adds HfO₂ to HfO₂, which should shift nothing, yet its vacuum step lies 0.26 ± 0.05 V from that of the stack with no layer, for an unknown cause. So the zero of these shifts is unsure by about that much, and those from the blank were mostly more negative than the measured ones.", "left_out_of_the_mean_because": "the gap was under 0.2 eV", "r2SCAN": {"vacuum_step_hafnia_less_silica_eV": -0.396, "slab_gap_eV": -0.0, "highest_filled_state_shares": {"Si": 0.0, "O": 0.94, "Hf": 0.05, "Hg": 0.01, "Yb": 0.0}, "lowest_empty_state_shares": {"Si": 0.0, "O": 0.62, "Hf": 0.04, "Hg": 0.32, "Yb": 0.03}, "threshold_shift_V": -1.0, "largest_force_left_eV_per_angstrom": 2.267, "dopants": {"Hg": {"effective_coordination_number": 3.1, "oxygen_bond_angstrom": 2.343, "share_of_its_oxygens_on_Si": 0.29, "share_of_its_oxygens_on_Hf": 0.71}, "Yb": {"effective_coordination_number": 5.09, "oxygen_bond_angstrom": 2.201, "share_of_its_oxygens_on_Si": 0.21, "share_of_its_oxygens_on_Hf": 0.89}}, "Si_O_Si_bridges": 45, "oxygens_on_one_Si": 6, "O_O_bonds": 0}, "structure_from_the_learned_potentials": {"cell_angstrom": [10.5, 10.5, 29.0], "elements": "Si O O Si O O O O O O O O O O Si O O O O Si O Si O Si O O O Si O O Si O Si Si O O O O O Si O O Si Si Si Si Si O O O O O O Si Si O O O Si Si Si Si O O O O O O Si Si O O O O Hf O O Hf Hf O O Hf O O O O O Hf Hf O O Hf Hf O O Hf O O O O O Hf O O O Hf Hf Hf O O Hf O O O Hf O O O O O O O O Hf O Hf Hf Hf Hf O O O O O O O O Hf Hf Hf Hf O O O O O O Hg O Yb O Hg O Yb O O Hg Hg Yb O O Yb", "tags": "100111110011010010000000101011011001100100010100000110010011110011111001221221222221111112221121211121212221121212221122112211212111221212221111111111111111111111", "positions_angstrom": [[5.771, 5.388, 9.873], [6.033, 1.217, 6.294], [3.886, 8.082, 8.61], [3.589, 4.628, 11.757], [1.072, 1.089, 11.901], [0.632, 6.862, 12.171], [9.965, 0.441, 9.974], [7.083, 4.544, 10.228], [4.447, 2.524, 8.021], [1.002, 2.716, 5.258], [2.407, 3.483, 11.866], [6.195, 6.604, 13.395], [8.086, 0.843, 7.98], [1.704, 7.734, 9.88], [3.244, 1.565, 8.551], [6.092, 9.52, 7.826], [2.939, 6.116, 11.767], [9.304, 9.105, 8.029], [6.905, 5.936, 6.023], [1.547, 9.244, 5.861], [5.449, 5.414, 8.273], [9.769, 4.477, 8.49], [0.288, 3.91, 7.39], [2.596, 6.413, 5.984], [6.701, 1.047, 11.488], [10.462, 9.365, 5.582], [8.553, 3.079, 11.709], [6.982, 0.121, 6.997], [4.514, 4.378, 13.039], [4.468, 4.58, 10.408], [2.14, 1.703, 5.872], [7.792, 9.626, 10.068], [6.823, 7.294, 12.109], [4.805, 9.402, 8.798], [7.857, 9.764, 5.928], [8.878, 3.153, 8.952], [10.27, 9.172, 11.933], [8.753, 5.523, 7.8], [1.642, 5.239, 5.386], [2.486, 1.839, 11.659], [5.622, 3.816, 6.122], [9.032, 7.354, 5.965], [8.516, 5.862, 6.236], [7.818, 1.82, 12.438], [4.952, 2.414, 6.47], [10.242, 0.241, 11.584], [9.152, 8.893, 6.394], [4.192, 6.049, 5.965], [2.104, 0.169, 5.32], [2.278, 7.878, 5.279], [9.487, 4.816, 5.375], [2.852, 1.766, 10.08], [9.056, 0.767, 12.561], [5.515, 5.344, 6.637], [2.284, 7.912, 8.362], [5.188, 9.695, 10.323], [2.138, 6.531, 7.539], [2.01, 1.713, 7.508], [8.825, 10.301, 9.02], [2.033, 7.456, 11.476], [9.833, 7.778, 12.676], [8.543, 3.911, 10.357], [3.814, 0.082, 8.388], [1.738, 9.137, 7.465], [9.851, 4.96, 10.078], [7.099, 2.183, 13.786], [6.577, 8.925, 12.287], [3.549, 1.181, 12.697], [6.582, 9.989, 11.067], [0.465, 4.179, 5.8], [3.65, 2.209, 5.523], [3.876, 7.877, 14.748], [7.288, 10.116, 23.676], [2.04, 3.105, 23.693], [1.682, 1.21, 16.449], [2.041, 10.11, 23.681], [4.484, 6.602, 23.742], [6.947, 9.667, 19.174], [5.913, 3.105, 22.202], [9.728, 3.109, 23.739], [7.288, 3.112, 23.67], [0.668, 10.11, 22.21], [9.73, 6.612, 23.733], [0.432, 6.702, 20.084], [10.48, 8.224, 17.49], [9.939, 4.907, 14.961], [8.883, 10.139, 19.714], [4.844, 5.833, 14.686], [7.042, 2.841, 18.303], [2.04, 6.612, 23.692], [4.484, 3.1, 23.737], [0.67, 3.111, 22.218], [4.984, 4.801, 19.683], [4.867, 6.165, 16.734], [10.053, 4.86, 21.924], [3.471, 9.712, 13.894], [2.076, 8.358, 21.73], [4.992, 2.667, 17.698], [8.455, 7.16, 12.04], [10.266, 5.187, 17.616], [7.325, 8.359, 21.725], [10.019, 8.36, 19.336], [10.051, 8.361, 21.918], [0.95, 9.986, 20.024], [2.08, 4.862, 21.737], [8.583, 8.36, 23.307], [3.332, 1.352, 23.315], [3.657, 3.888, 16.755], [7.558, 6.976, 16.216], [7.326, 4.868, 21.721], [3.032, 9.635, 19.694], [4.483, 10.102, 23.74], [0.218, 1.946, 15.201], [9.729, 10.11, 23.733], [8.579, 1.36, 23.304], [7.323, 1.361, 21.718], [2.685, 8.704, 12.236], [5.608, 6.648, 19.97], [10.052, 1.363, 21.92], [4.797, 1.353, 21.918], [6.829, 0.773, 17.992], [2.102, 10.165, 15.164], [4.802, 4.856, 21.927], [3.332, 8.352, 23.315], [5.838, 3.104, 20.144], [6.443, 6.859, 17.88], [8.58, 4.86, 23.307], [10.097, 3.564, 16.404], [5.914, 10.106, 22.207], [0.692, 3.016, 20.104], [6.544, 4.867, 18.349], [1.662, 3.286, 17.058], [2.076, 1.365, 21.73], [4.8, 8.354, 21.924], [2.924, 5.213, 15.187], [7.29, 6.611, 23.686], [8.578, 2.562, 19.46], [0.671, 6.611, 22.215], [5.919, 6.606, 22.212], [3.335, 4.853, 23.32], [10.071, 1.373, 19.595], [5.168, 9.986, 20.067], [5.811, 8.864, 17.636], [3.267, 4.75, 18.668], [3.47, 2.057, 15.74], [2.865, 8.021, 18.732], [6.073, 6.785, 10.704], [1.24, 5.358, 13.922], [5.283, 4.019, 15.402], [4.994, 2.36, 14.073], [0.128, 1.204, 17.734], [7.483, 9.131, 15.552], [8.011, 7.872, 18.876], [1.149, 4.858, 19.214], [8.246, 3.025, 16.704], [3.012, 0.267, 18.023], [3.206, 7.938, 16.733], [8.976, 0.684, 15.342], [4.899, 0.606, 17.001], [9.857, 7.787, 14.263], [5.029, 0.145, 14.844], [9.643, 6.788, 16.169]]}, "structure_after_r2SCAN": {"cell_angstrom": [10.5, 10.5, 29.0], "elements": "Si O O Si O O O O O O O O O O Si O O O O Si O Si O Si O O O Si O O Si O Si Si O O O O O Si O O Si Si Si Si Si O O O O O O Si Si O O O Si Si Si Si O O O O O O Si Si O O O O Hf O O Hf Hf O O Hf O O O O O Hf Hf O O Hf Hf O O Hf O O O O O Hf O O O Hf Hf Hf O O Hf O O O Hf O O O O O O O O Hf O Hf Hf Hf Hf O O O O O O O O Hf Hf Hf Hf O O O O O O Hg O Yb O Hg O Yb O O Hg Hg Yb O O Yb", "tags": "100111110011010010000000101011011001100100010100000110010011110011111001221221222221111112221121211121212221121212221122112211212111221212221111111111111111111111", "positions_angstrom": [[5.758, 5.391, 9.864], [6.033, 1.217, 6.294], [3.886, 8.082, 8.61], [3.534, 4.624, 11.694], [1.026, 1.108, 11.905], [0.575, 6.883, 12.163], [9.946, 0.482, 9.958], [7.092, 4.594, 10.26], [4.447, 2.524, 8.021], [1.002, 2.716, 5.258], [2.343, 3.484, 11.815], [6.143, 6.621, 13.34], [8.086, 0.843, 7.98], [1.655, 7.751, 9.856], [3.244, 1.565, 8.551], [6.092, 9.52, 7.826], [2.869, 6.101, 11.688], [9.304, 9.105, 8.029], [6.905, 5.936, 6.023], [1.547, 9.244, 5.861], [5.449, 5.414, 8.273], [9.769, 4.477, 8.49], [0.288, 3.91, 7.39], [2.596, 6.413, 5.984], [6.658, 1.086, 11.474], [10.462, 9.365, 5.582], [8.541, 3.07, 11.699], [6.982, 0.121, 6.997], [4.443, 4.359, 12.986], [4.469, 4.549, 10.387], [2.14, 1.703, 5.872], [7.785, 9.653, 10.075], [6.779, 7.313, 12.055], [4.805, 9.402, 8.798], [7.857, 9.764, 5.928], [8.836, 3.17, 8.943], [10.249, 9.179, 11.841], [8.753, 5.523, 7.8], [1.642, 5.239, 5.386], [2.439, 1.838, 11.635], [5.622, 3.816, 6.122], [9.032, 7.354, 5.965], [8.516, 5.862, 6.236], [7.806, 1.814, 12.419], [4.952, 2.414, 6.47], [10.208, 0.254, 11.561], [9.152, 8.893, 6.394], [4.192, 6.049, 5.965], [2.104, 0.169, 5.32], [2.278, 7.878, 5.279], [9.487, 4.816, 5.375], [2.825, 1.751, 10.072], [9.003, 0.73, 12.549], [5.515, 5.344, 6.637], [2.284, 7.912, 8.362], [5.176, 9.704, 10.326], [2.138, 6.531, 7.539], [2.01, 1.713, 7.508], [8.824, 10.305, 9.012], [1.963, 7.453, 11.443], [9.768, 7.809, 12.586], [8.542, 3.93, 10.357], [3.814, 0.082, 8.388], [1.738, 9.137, 7.465], [9.874, 4.945, 10.081], [7.068, 2.158, 13.78], [6.566, 8.953, 12.287], [3.513, 1.178, 12.666], [6.567, 10.018, 11.058], [0.465, 4.179, 5.8], [3.65, 2.209, 5.523], [3.764, 7.877, 14.619], [7.13, 10.269, 23.515], [1.882, 3.258, 23.532], [1.539, 1.196, 16.31], [1.882, 10.263, 23.52], [4.325, 6.755, 23.581], [6.879, 9.742, 19.068], [5.754, 3.258, 22.041], [9.569, 3.262, 23.578], [7.129, 3.266, 23.508], [0.509, 10.264, 22.048], [9.571, 6.765, 23.572], [0.313, 6.852, 19.946], [10.422, 8.365, 17.36], [9.843, 4.952, 14.86], [8.773, 10.248, 19.575], [4.723, 5.844, 14.594], [6.881, 2.91, 18.169], [1.882, 6.765, 23.531], [4.325, 3.253, 23.576], [0.511, 3.265, 22.057], [4.883, 4.961, 19.539], [4.912, 6.36, 16.546], [9.894, 5.013, 21.763], [3.377, 9.703, 13.804], [1.918, 8.511, 21.569], [4.876, 2.62, 17.59], [8.404, 7.177, 11.931], [10.224, 5.224, 17.495], [7.166, 8.513, 21.564], [9.932, 8.485, 19.196], [9.893, 8.514, 21.757], [0.803, 10.114, 19.887], [1.921, 5.016, 21.576], [8.424, 8.514, 23.146], [3.174, 1.506, 23.154], [3.533, 3.806, 16.655], [7.616, 7.088, 16.135], [7.168, 5.021, 21.559], [2.886, 9.717, 19.622], [4.325, 10.256, 23.579], [0.083, 1.957, 15.099], [9.571, 10.264, 23.571], [8.421, 1.513, 23.142], [7.165, 1.514, 21.557], [2.641, 8.7, 12.19], [5.533, 6.789, 19.825], [9.893, 1.516, 21.758], [4.638, 1.506, 21.757], [6.775, 0.814, 17.83], [2.011, 10.171, 15.041], [4.643, 5.01, 21.766], [3.174, 8.505, 23.154], [5.713, 3.252, 19.996], [6.448, 6.96, 17.758], [8.421, 5.013, 23.146], [10.031, 3.612, 16.31], [5.755, 10.259, 22.046], [0.522, 3.155, 19.941], [6.399, 4.95, 18.184], [1.565, 3.253, 16.907], [1.918, 1.518, 21.569], [4.642, 8.507, 21.763], [2.848, 5.214, 15.159], [7.131, 6.764, 23.525], [8.395, 2.607, 19.346], [0.512, 6.764, 22.054], [5.76, 6.76, 22.051], [3.177, 5.006, 23.159], [9.94, 1.48, 19.465], [5.039, 10.135, 19.885], [5.745, 8.921, 17.544], [3.198, 4.816, 18.486], [3.372, 1.985, 15.62], [2.74, 8.104, 18.66], [6.003, 6.816, 10.668], [1.17, 5.1, 13.773], [5.166, 4.027, 15.354], [4.932, 2.357, 14.034], [-0.028, 1.272, 17.599], [7.192, 9.124, 15.202], [7.956, 7.971, 18.773], [1.085, 5.017, 19.129], [8.166, 3.07, 16.614], [2.824, 0.291, 17.918], [3.129, 7.976, 16.648], [8.644, 0.876, 15.51], [4.768, 0.553, 16.97], [9.685, 7.925, 14.167], [5.014, 0.076, 14.782], [9.686, 6.888, 16.059]]}, "run_times": ["melt and quench of 2 cells with the learned potential PET-MAD, 64 runs (162 atoms): 2,066 to 5,110 s each on 4 vCPUs (AMD EPYC, Intel Xeon).", "r²SCAN relaxation in VASP, 114 runs (162 atoms): 1,235 to 19,064 s each on 16 vCPUs (AMD EPYC, Intel Xeon).", "HSE06 single point in VASP, 3 runs (162 atoms): 1,603 to 1,974 s each on 16 vCPUs (AMD EPYC)."]}